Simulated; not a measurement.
{"formula": "TaW7", "space_group": "Im-3m", "property": "dilute substitutional solute", "of": {"solute": "La"}, "method": {"name": "r²SCAN supercell, relaxed in a fixed cell and corrected for its strain", "program": "dft", "known_error": "In pure non-magnetic metals, plain r²SCAN missed 22 measured heats of solution by 0.13 eV on average and up to 0.5, 32 changes of volume by 0.6 Å³ and up to 3.8, with transition metals' the worst, and 18 bindings with a vacancy by 0.07 eV and up to 0.2, and all three heats at saturation were 0.3 to 0.7 eV too high; no compound was checked."}, "notes": ["One atom of La took the place of one of Ta or W in a supercell of 64 atoms that repeats every 11.0 Å, and the atoms were relaxed in the fixed cell. Each of three unlike sites was calculated.", "No site between the atoms was calculated. Each relaxation kept its starting symmetry, so a lower form with less would have been missed. Zero-point motion and the entropy of vibrations are left out.", "An element's sites are numbered in the order in which the structure lists them.", "The values leave out spin–orbit coupling."], "values": {"replaces": "Ta", "heat_of_solution_from_its_element_eV": 4.54, "chemical_potential_of_the_replaced_atom_for_that_heat_from_its_element_eV": -0.45, "heat_of_solution_at_saturation_eV": 4.54, "change_of_volume_Å3_per_solute_atom": 5.9, "strongest_binding_with_a_neighbouring_vacancy_that_is_not_rare_at_that_chemical_potential_eV": null}, "structure": {"cell": {"a": 6.361}, "sites": [["Ta", "2a", 0, 0, 0], ["W", "6b", 0, 0.5, 0.5], ["W", "8c", 0.25, 0.25, 0.25]], "relaxed_in": "r²SCAN", "starting_structure": "an ordered model of a disordered alloy, made by putting other elements into a structure from the Materials Project or the Crystallography Open Database and relaxing it with the learned potential PET-OMat"}, "ground_state": {"method": "r²SCAN", "program": "dft", "energy_above_hull_meV_per_atom": 2, "magnetic_order": "none"}, "notes_on_the_results": {"notes": ["Its heat of solution on Ta is 4.54 eV, counted from double hcp La (space group P6_3/mmc). That is for the growth of the host that favours the solute most, with a chemical potential, counted from the element at 0 K, of −0.45 eV for Ta, in equilibrium with elemental W. It would be 4.56 eV on W1 and 4.67 eV on W2, in the growth that favours each. None of the compounds of La that were calculated would form first in that growth, so the heat at saturation is the same. The higher that is, the less dissolves.", "Relaxing moves the nearest atoms: 14 W by 0.04 Å outwards on average. By the cell's stress and the host's bulk modulus, each atom of La would swell the crystal by 5.9 Å³, or 37% of a mean atom's volume. For the fixed cell's strain, 0.02 eV has been taken off its energy there. No moment was put on the solute.", "Its binding energy with a vacancy of W1 at 3.18 Å is 0.76 eV, so they attract. There the La, which is on Ta, moves 0.31 Å towards the empty site. That is counted from the solute and the vacancy in cells of their own, with every cell corrected for its strain. A lone vacancy takes 4.08 eV on W2 and 4.59 eV on W1, in the growth for which the heat of solution is given. A kind that takes over 0.3 eV more than the cheapest is rare, and its binding doesn't count, so there is no value.", "With a vacancy of W2 at 2.75 Å, the La moves over half way into the empty site, and the cell lies 1.83 eV under the two apart. That can part into other defects than those two, so it isn't counted as a binding, though it may be bound."]}, "run_times": {"this_property": ["Choice of a supercell: 2 s on 16 vCPUs (Intel Xeon).", "r²SCAN single point, 3 runs (8 atoms, 12×12×12 k-mesh): 11 to 14 s each on 4 vCPUs (AMD EPYC), summing to 38 s.", "r²SCAN single point, 14 runs: from 41 s (63 atoms, 3×3×3 k-mesh, spin-polarised) to 3.3 min (63 atoms, 6×6×6 k-mesh) on 16 vCPUs (AMD EPYC), summing to 21 min.", "r²SCAN relaxation in a fixed cell, 14 runs (3×3×3 k-mesh): from 24 s (64 atoms, 4 steps) to 3.0 min (63 atoms, 12 steps) on 16 vCPUs (AMD EPYC), summing to 13 min.", "Together these used 9.0 vCPU-hours.", "Its runs, timed or not, include those on the perfect crystal, but not any shared ones behind its elements' energies and its competing phases."]}}